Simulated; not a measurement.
{"formula": "Hf2Ir3Sn2", "space_group": "R3m", "property": "magnetic moments under pressure", "method": {"name": "r²SCAN, from cells of slightly less and more volume with the shape and atoms relaxed, at 0 K", "program": "dft", "known_error": "In our tests of r²SCAN on three strongly magnetic metals, the net moment's fall with pressure was within 12% of the measured one in two of them, but three times too small in YFe₂, and in 29 crystals whose d ln m/d ln V was 1 or more, another meta-GGA found no magnetic order in half, and typically differed by a factor of two in the rest."}, "notes": ["The values leave out spin–orbit coupling.", "The remaining notes are on the crystal's structure and ground state.", "The magnetic orders were compared without spin–orbit coupling, which is strong on Ir, and can change which is lowest."], "caution": "Some of these results are doubtful; see the notes after them.", "structure": {"cell": {"a": 4.527, "c": 22.179}, "sites": [["Hf", "3a", 0, 0, 0], ["Hf", "3a", 0, 0, 0.4935], ["Ir", "3a", 0, 0, 0.1225], ["Ir", "3a", 0, 0, 0.6214], ["Ir", "3a", 0, 0, 0.8727], ["Sn", "3a", 0, 0, 0.2513], ["Sn", "3a", 0, 0, 0.744]], "relaxed_in": "r²SCAN", "starting_structure": "a calculated one, made by putting other elements into a structure from the Materials Project or the Crystallography Open Database and relaxing it with the learned potential PET-OMat"}, "values": {"log_moment_slope_with_log_volume": -0.01, "hydrostatic_bulk_modulus_GPa": 188}, "ground_state": {"method": "r²SCAN", "program": "dft", "energy_above_hull_meV_per_atom": 77, "magnetic_order": "ferromagnetic"}, "notes_on_the_results": {"notes": ["With 2% less and more volume (steps of 0.02 in ln V), and the shape and atoms relaxed, in the same magnetic order, the pressure changes by +3.94 and −3.59 GPa, which is a bulk modulus of 188 GPa. Each 1% of volume changes a by 0.31% and c by 0.37%.", "The integral of the spin density's size, which is 0.15 μB per atom, changes by −0.04% when squeezed and by −0.07% when stretched, so d ln m/d ln V is −0.01. The net moment changes by +0.004 and −0.006 μB per formula unit.", "Its elastic constants didn't settle whether the structure is mechanically stable, and these results are for it with its symmetry kept.", "The remaining notes are on the crystal's structure and ground state.", "DFT often gives a metal weak moments that the real one lacks, so this one's may not be real."]}, "run_times": {"this_property": ["r²SCAN relaxation in a fixed cell, 5 runs (7 atoms, 864 k-points, spin-polarised): from 31 s (2 steps) to 60 s (5 steps) on 16 vCPUs (AMD EPYC), summing to 3.9 min."]}}